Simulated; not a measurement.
{"formula": "Mo2N", "space_group": "I4_1/amd", "property": "dilute substitutional solute", "of": {"solute": "Y", "on_the_site_of": "Mo"}, "method": {"name": "r²SCAN supercell, relaxed in a fixed cell and corrected for its strain", "program": "dft", "known_error": "In pure non-magnetic metals, plain r²SCAN missed 22 measured heats of solution by 0.13 eV on average and up to 0.5, 32 changes of volume by 0.6 Å³ and up to 3.8, with transition metals' the worst, and 18 bindings with a vacancy by 0.07 eV and up to 0.2, and all three heats at saturation were 0.3 to 0.7 eV too high; no compound was checked."}, "notes": ["One atom of Y took the place of one of Mo in a supercell of 72 atoms that repeats every 9.9 Å, and the atoms were relaxed in the fixed cell.", "No site between the atoms was calculated. Each relaxation kept its starting symmetry, so a lower form with less would have been missed. Zero-point motion and the entropy of vibrations are left out.", "The remaining notes are on the crystal's structure and ground state.", "A real form can lie above another if it is made at high pressure or temperature. DFT can also misrank two forms, as r²SCAN puts rutile above anatase, and hcp Co above bcc."], "caution": "Some of these results are doubtful; see the notes after them.", "values": {"replaces": "Mo", "heat_of_solution_from_its_element_eV": -1.04, "chemical_potential_of_the_replaced_atom_for_that_heat_from_its_element_eV": 0.0, "heat_of_solution_at_saturation_eV": 2.03, "change_of_volume_Å3_per_solute_atom": 8.5}, "structure": {"origin_choice": 2, "cell": {"a": 4.256, "c": 7.922}, "sites": [["Mo", "8e", 0, 0.25, 0.1386], ["N", "4a", 0, 0.75, 0.125]], "relaxed_in": "r²SCAN", "starting_structure": "a measured one from the Crystallography Open Database"}, "ground_state": {"method": "r²SCAN", "program": "dft", "energy_above_hull_meV_per_atom": 44, "magnetic_order": "none"}, "notes_on_the_results": {"notes": ["Its heat of solution on Mo is −1.04 eV, counted from hcp Y (space group P6_3/mmc, ferromagnetic in r²SCAN, unlike the real metal; the moments lower it by about 40 meV per atom), so dissolving it gives off heat. That is for the growth of the host that favours the solute most, with a chemical potential, counted from the element at 0 K, of 0.00 eV for Mo, in equilibrium with solid Mo₅N₆ (structure by analogy). At saturation the heat on Mo is 2.03 eV, with chemical potentials, counted from the elements at 0 K, of −3.07 eV for Y and 0.00 eV for Mo, in equilibrium with elemental Mo and solid YMoN₂ from Alexandria. The higher that is, the less dissolves there. The other elements' sites weren't calculated, and may be cheaper. The host lies 44 meV per atom above its competing phases, which set the chemical potentials. Its own atoms' are on average that much higher, and one element's may be several times that, which would shift the heats.", "Relaxing moves the nearest atoms: 3 N by 0.11 Å outwards on average. By the cell's stress and the host's bulk modulus, each atom of Y would swell the crystal by 8.5 Å³, or 71% of a mean atom's volume. For the fixed cell's strain, 0.06 eV has been taken off its energy there. For so large a misfit, larger cells changed the heats by up to 0.2 eV in our tests. No moment was put on the solute.", "The remaining notes are on the crystal's structure and ground state.", "Another structure of this formula, one built by analogy with a form of Tc₂N, in space group P6_3/mmc, lies 25 meV per atom below the crystal."]}, "run_times": {"this_property": ["Choice of a supercell: 2 s on 16 vCPUs (Intel Xeon).", "r²SCAN single point, 6 runs: from 18 s (6 atoms, 2,160 k-points) to 7.9 min (72 atoms, 180 k-points) on 16 vCPUs (AMD EPYC), summing to 16 min.", "r²SCAN relaxation in a fixed cell, 2 runs (72 atoms, 3×3×3 k-mesh): 2.2 min (6 steps) and 2.8 min (9 steps) on 16 vCPUs (AMD EPYC).", "Together these used 5.7 vCPU-hours.", "Its runs, timed or not, include those on the perfect crystal, but not any shared ones behind its elements' energies and its competing phases."]}}